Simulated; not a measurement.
{"formula": "Y6C2O2N", "space_group": "C2/m", "property": "orbital make-up of the electronic states", "method": {"name": "r²SCAN, with Löwdin's projections of the states", "program": "our DFT code", "known_error": "In our tests on 61 crystals, our DFT code and VASP agreed within 0.05 eV on a centre and 1 point on a share nine times in ten, but another choice of orbitals often changes a share by 10 to 60% of itself, and typically moves a centre by 0.1 eV, or by 0.3 for an early metal's d and 0.7 for a metal's p."}, "notes": ["Our DFT code projects the states on free atoms' orbitals, made orthogonal by Löwdin's method, and our own script averages over energy, so counts and shares are approximate.", "A shell's centre is the mean energy of the middle 80% of its filled states, over all its element's atoms, and its marks are the means around their 10% and 90% points. Its count includes its share of the bonds, so a formally empty shell has one too.", "What a shell has below the lowest energy that is counted, as in the 2s bands of N, O and F, is left out, so its count can be short.", "Energies are from the Fermi level, and states are counted down to −12 eV. A shell may have gaps between its marks, so its centre is a mean and needn't be a level. Weight in a distant band can pull a mark far out, and the centre too.", "Densities of states are of both spins, and are converged to about 5%, except beside narrow peaks and in dips. Those at the Fermi level are averaged over about 0.1 eV, so beside a steep edge they take in its tail.", "The rest of the states lies in shells that aren't named, such as most elements' outer s, or in no orbital, as between the atoms. Most metals' empty p shells aren't projected on, so their neighbours' counts and shares take in part of that weight.", "The d shell of Y is wide enough to take in part of the neighbours' states, so its weight in the filled states and at the Fermi level can be too high."], "values": {"filled_shells": {"Y 4d": {"electrons_per_atom": 1.7, "centre_eV": -2.83, "lower_mark_eV": -7.2, "upper_mark_eV": -0.5}, "C 2p": {"electrons_per_atom": 3.4, "centre_eV": -2.04, "lower_mark_eV": -2.8, "upper_mark_eV": -1.5}, "O 2p": {"electrons_per_atom": 4.9, "centre_eV": -5.44, "lower_mark_eV": -5.8, "upper_mark_eV": -4.5}, "N 2p": {"electrons_per_atom": 4.2, "centre_eV": -3.49, "lower_mark_eV": -3.9, "upper_mark_eV": -2.6}}, "states_at_the_fermi_level_per_eV_per_atom": 0.21, "mean_states_per_eV_per_atom_in_ranges_from_the_fermi_level": {"−1.5 to 0 eV": 0.21, "−0.3 to 0 eV": 0.18, "0 to 0.3 eV": 0.25, "0 to 1.5 eV": 0.31}, "shares_at_the_fermi_level_percent": {"Y 4d": 88, "C 2p": 4, "O 2p": 2, "N 2p": 1, "the rest": 4}, "states_at_the_fermi_level_per_eV_per_atom_of_its_element": {"Y 4d": 0.34, "C 2p": 0.051, "O 2p": 0.026, "N 2p": 0.022}}, "structure": {"cell": {"a": 6.112, "b": 10.55, "c": 6.065, "beta": 109.75}, "sites": [["Y", "4i", 0.2416, 0, 0.7675], ["Y", "8j", 0.2427, 0.1716, 0.242], ["C", "4g", 0, 0.3325, 0], ["O", "4h", 0, 0.1674, 0.5], ["N", "2a", 0, 0, 0]], "relaxed_in": "r²SCAN", "starting_structure": "a calculated one from the Alexandria database"}, "ground_state": {"method": "r²SCAN", "program": "our DFT code", "energy_above_hull_meV_per_atom": 15, "magnetic_order": "none"}, "notes_on_the_results": {"notes": ["Within 1.5 eV of the Fermi level the density of states, per eV and atom and averaged over about 0.1 eV, is highest (0.61) at −0.55 eV. It stays above half of that from −0.72 to −0.38 eV. Unaveraged, it is under 0.002, as in a gap or a very light band, from about −1.29 to −1.09 eV."]}, "run_times": {"this_property": ["Our DFT code, r²SCAN single point with density of states (11 atoms, 294 k-points, 2,028-point k-mesh for the density of states): 39 s on 16 vCPUs (AMD EPYC)."]}}